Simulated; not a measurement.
{"formula": "Zr2Ga", "space_group": "I4/mcm", "property": "relaxed structure and ground state", "method": {"name": "PBE", "program": "VASP 6.6.1", "in_general": "The crystal is relaxed with density functional theory in VASP, a plane-wave PAW code, using PBE, a GGA functional, with spin. DFT starts from a learned potential's guess (PET-MAD or PET-OMat) where that lies near the starting structure, and from the starting structure too where the guess goes far. A few collinear magnetic orders are tried wherever a moment survives, and the relaxation keeps the starting symmetry unless such an order lowers it. All this is at 0 K, for perfectly ordered crystals, without zero-point energy, spin–orbit coupling, a Hubbard U or long-range dispersion forces. VASP gives the energies, forces and stresses, and our own optimiser moves the atoms and the cell, with the stress corrected for the finite cutoff."}, "structure": {"cell": {"a": 6.724, "c": 5.436}, "sites": [["Zr", "8h", 0.1534, 0.6534, 0], ["Ga", "4a", 0, 0, 0.25]], "relaxed_in": "PBE", "starting_structure": "a measured one from the Crystallography Open Database", "before_relaxation": {"space_group": "I4/mcm", "cell": {"a": 6.708, "c": 5.437}, "sites": [["Zr", "8h", 0.1543, 0.6543, 0], ["Ga", "4a", 0, 0, 0.25]]}}, "values": {"volume_Å3_per_atom": 20.48, "density_g_per_cm3": 6.81, "formation_energy_eV_per_atom": -0.472, "band_gap_eV": 0.0, "magnetic_order": "none"}, "measured": ["Measured at an unlisted temperature: a = 6.708 Å and c = 5.437 Å (Havinga et al., Journal of the Less-Common Metals 27, 169, 1972; COD 1524521). The relaxed volume is 0.5% larger. In the measured cell, the relaxed fractional coordinates put every atom within 0.01 Å of its measured place."], "notes_on_the_results": {"notes": ["Relaxed Zr₂Ga: space group I4/mcm, 6 atoms in the primitive cell, 20.48 Å³ per atom, 6.81 g/cm³", "Neighbours: Zr has 4 Ga at 2.89 Å and 11 Zr (1 at 2.92 and 10 at 3.28 to 3.60 Å). Ga has 2 Ga at 2.72 Å and 8 Zr at 2.89 Å.", "Formation energy: −0.472 eV per atom, from hcp Zr (space group P6_3/mmc) and α-Ga (space group Cmce).", "Magnetism: no moments. No lower state came from starting with parallel spins.", "Band gap (PBE): none, so it is a metal. The density of states at the Fermi level, averaged over about 0.1 eV, is 0.99 per eV per atom."]}, "run_times": {"this_calculation": ["VASP, PBE single point, 4 runs (6 atoms): from 15 s (45 k-points, spin-polarised, light settings) to 55 s (192 k-points, spin-polarised, light settings) on 16 vCPUs, summing to 2.2 min.", "The learned potential PET-OMat, finite-difference Hessian to precondition DFT's relaxation (6 atoms): 11 s on 4 vCPUs (AMD EPYC).", "VASP, PBE relaxation (6 atoms, 192 k-points, 3 steps): 47 s on 16 vCPUs (AMD EPYC).", "VASP, PBE single point with band energies (6 atoms, 7×7×7 k-mesh, bands at 94 k-points): 46 s on 16 vCPUs (AMD EPYC).", "Together these used 61 vCPU-minutes."]}}